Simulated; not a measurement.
{"material": "amorphous Ga₃₉Zn₃₃In₂₈ oxide", "family": "amorphous oxide semiconductors", "design": {"base": "Zn", "second": "In", "second_percent": 28, "third": "Ga", "third_percent": 39, "fourth": null, "fourth_percent": 0}, "nominal_atomic_percent": {"Ga": 16.7, "In": 11.99, "O": 57.17, "Zn": 14.13}, "method": "One cell of this glass, which learned potentials quenched from the melt and DFT then relaxed. One cell's values scatter about the glass's. Springs kept the hot anions from pairing. So fast a quench leaves more disorder than a real glass has, and the composition may really crystallise or unmix. VASP then calculated the cells in r²SCAN+rVV10 at one k-point, without spin. A cell counts as relaxed if no force is over 0.15 eV/Å. A learned potential proposes how the ions follow a strain or a field, and directions in which it slides are pinned. That can leave one cell's modulus a fifth too high. The moduli are Voigt's averages, an upper bound. Neighbours are counted within 1.32 times the cation's usual distance to its three nearest anions, and their means are over the cations. The mean bond length averages each kind of bond's median. The formation energy is from the elements' crystals and molecules, whose runs had their own cutoff and k-meshes, with no correction. The electrons' responses are plain r²SCAN's. ε∞ is from our DFT code, by perturbation theory on a 3×3×3 mesh, with the cells as VASP had relaxed them. The ions' part of κ is VASP's, with Born charges from a finite field at one k-point. The spectrum is VASP's, of independent electrons on a 3×3×3 mesh, with the empty bands raised by HSE06's shift. Tauc's line is fitted where α is 30,000 to 200,000 per cm, and no gap is given where it ends well below the cells' lowest transitions. The index is at 633 nm, from our DFT code's ε∞, with that spectrum's dispersion.", "check_against_measurements": {"summary": "Against measurements on dense films and bulk glasses of oxides and oxynitrides, this method's mean error, and its root-mean-square error in a change, were: density 1% low and 5% (45 cases); Young's modulus 18% low and 21% (29 cases); index 1% high and 3% (34 cases); dielectric constant κ 3% low and 37% (76 cases); Tauc gap 13% low and 23% (31 cases, and 1 with no value). Over amorphous materials of all sorts, they were 1% high and 2% for 50 bond lengths, and 1% high and 13% for 53 coordination numbers. No formation energy or thermal conductivity was compared. Those cases had ε∞ from VASP's finite field at one k-point, so the index and κ with our DFT code's ε∞ haven't been compared with measurements.", "properties": {"density": {"bar": "met", "least_change_taken_as_resolved": "12%"}, "Young's modulus": {"bar": "missed, with an error in a change of 21% (23% among films), against a bar of 11% and 64% for predicting no change", "least_change_taken_as_resolved": "26%"}, "refractive index": {"bar": "missed, with an error in a change of 4.1% among films, against a bar of 3.5% and 19% for predicting no change", "least_change_taken_as_resolved": "7%"}, "dielectric constant κ": {"bar": "missed, with an error in a change of 37% (45% among films), against a bar of 15% and 90% for predicting no change", "least_change_taken_as_resolved": "57%"}, "mean bond length": {"bar": "missed, with an error in a change of 2.7% among films, against a bar of 2% and 22% for predicting no change", "least_change_taken_as_resolved": "4%"}, "mean coordination number": {"bar": "missed, with an error in a change of 13% (15% among films), against a bar of 10% and 69% for predicting no change", "least_change_taken_as_resolved": "17%"}}}, "atoms_in_the_cell": {"Ga": 16, "In": 12, "O": 56, "Zn": 14}, "density_g_per_cm3": 6.002, "youngs_modulus_gpa": 113.985, "mean_coordination": 4.929, "mean_bond_length_angstrom": 2.022, "formation_energy_ev_per_atom": -1.824, "static_dielectric_constant": 14.529, "refractive_index": 2.071, "bulk_modulus_gpa": 118.221, "shear_modulus_gpa": 42.554, "electronic_dielectric_constant": 4.095, "hse06_gap_between_levels_at_gamma_ev": 2.579, "failures": [], "structure_from_the_learned_potential": {"cubic_cell_side_angstrom": 10.617, "positions_angstrom": {"Ga": [[7.623, 5.859, 3.266], [0.001, 5.843, 3.551], [9.41, 6.644, 6.195], [4.506, 9.69, 0.24], [4.875, 5.509, 2.678], [5.013, 9.651, 3.05], [8.575, 1.816, 8.341], [8.218, 8.784, 4.491], [1.465, 7.716, 7.776], [3.924, 6.364, 6.963], [10.007, 5.075, 0.785], [2.074, 5.887, 1.247], [6.654, 6.22, 7.834], [2.127, 0.033, 2.312], [9.881, 0.847, 4.174], [1.153, 2.004, 6.544]], "In": [[9.658, 7.533, 9.492], [8.315, 3.623, 5.69], [6.503, 0.826, 5.556], [2.385, 3.497, 9.593], [7.016, 7.265, 0.184], [1.315, 0.064, 9.442], [10.178, 1.617, 0.702], [3.231, 10.251, 5.686], [7.161, 4.209, 0.063], [4.745, 2.04, 2.49], [10.445, 8.438, 1.865], [6.44, 9.426, 7.868]], "O": [[0.997, 4.756, 2.355], [6.777, 8.808, 3.041], [8.266, 0.956, 1.208], [5.174, 4.982, 7.065], [0.532, 4.532, 10.047], [0.673, 6.973, 0.57], [6.041, 5.622, 9.506], [4.186, 8.676, 4.472], [0.862, 7.517, 3.546], [8.04, 5.535, 6.84], [8.459, 6.966, 4.511], [3.034, 5.927, 5.444], [1.705, 2.881, 5.025], [2.879, 6.713, 8.425], [9.838, 0.801, 9.198], [5.834, 10.468, 9.566], [9.013, 3.491, 0.954], [9.307, 6.126, 2.272], [6.503, 5.742, 1.684], [3.218, 9.967, 9.576], [9.459, 3.088, 7.313], [6.351, 2.862, 6.157], [0.349, 8.965, 8.636], [10.47, 5.302, 5.286], [5.879, 6.075, 4.215], [1.419, 1.875, 10.412], [3.277, 4.997, 0.192], [1.733, 10.365, 4.12], [5.41, 7.53, 7.133], [4.191, 2.599, 9.059], [8.151, 1.552, 4.393], [4.531, 3.882, 3.473], [2.208, 0.724, 7.361], [6.274, 2.797, 1.326], [0.728, 10.198, 1.13], [8.685, 8.53, 0.617], [7.166, 2.678, 9.178], [5.094, 7.937, 0.088], [4.932, 0.65, 4.11], [10.465, 0.761, 5.938], [5.586, 0.115, 1.509], [6.912, 9.276, 5.665], [7.87, 0.41, 7.343], [7.946, 4.128, 3.764], [4.933, 0.062, 6.877], [1.522, 3.61, 7.571], [3.388, 6.512, 2.409], [8.648, 5.831, 10.245], [3.478, 9.452, 1.903], [7.63, 7.808, 8.632], [10.482, 1.903, 2.827], [9.501, 9.697, 3.494], [2.751, 1.76, 2.196], [2.059, 8.484, 6.246], [9.628, 8.547, 6.052], [10.577, 6.491, 7.768]], "Zn": [[0.612, 8.98, 4.958], [6.641, 1.247, 0.039], [5.583, 3.241, 7.971], [5.747, 7.753, 5.152], [10.473, 4.498, 8.26], [1.712, 4.615, 5.828], [4.191, 6.439, 9.925], [8.031, 2.564, 2.54], [9.678, 10.117, 7.278], [1.518, 2.926, 3.127], [2.803, 7.36, 4.084], [7.67, 9.914, 1.766], [4.079, 0.775, 8.505], [5.292, 4.304, 5.196]]}}, "structure_relaxed_by_dft": {"cubic_cell_side_angstrom": 10.6, "positions_angstrom": {"Ga": [[7.601, 5.859, 3.255], [10.581, 5.828, 3.553], [9.398, 6.631, 6.199], [4.497, 9.666, 0.234], [4.85, 5.496, 2.662], [5.005, 9.624, 3.045], [8.557, 1.819, 8.325], [8.21, 8.772, 4.489], [1.469, 7.699, 7.78], [3.909, 6.371, 6.956], [9.996, 5.057, 0.79], [2.066, 5.885, 1.229], [6.645, 6.209, 7.822], [2.114, 0.034, 2.305], [9.871, 0.847, 4.164], [1.145, 2.005, 6.533]], "In": [[9.654, 7.523, 9.488], [8.316, 3.619, 5.672], [6.483, 0.836, 5.554], [2.393, 3.501, 9.573], [7.013, 7.259, 0.189], [1.313, 0.061, 9.417], [10.163, 1.606, 0.702], [3.228, 10.239, 5.676], [7.154, 4.208, 0.07], [4.74, 2.036, 2.489], [10.425, 8.426, 1.867], [6.43, 9.41, 7.854]], "O": [[0.974, 4.75, 2.338], [6.761, 8.759, 3.024], [8.25, 0.955, 1.198], [5.153, 4.978, 7.06], [0.561, 4.55, 10.034], [0.688, 6.998, 0.549], [6.032, 5.614, 9.497], [4.174, 8.662, 4.473], [0.842, 7.509, 3.557], [8.029, 5.506, 6.834], [8.448, 6.95, 4.517], [3.046, 5.913, 5.42], [1.716, 2.871, 5.007], [2.868, 6.673, 8.439], [9.811, 0.775, 9.176], [5.821, 10.45, 9.55], [9.001, 3.476, 0.943], [9.289, 6.154, 2.252], [6.489, 5.727, 1.672], [3.204, 9.922, 9.551], [9.474, 3.072, 7.291], [6.348, 2.873, 6.14], [0.351, 8.95, 8.629], [10.449, 5.269, 5.291], [5.865, 6.055, 4.206], [1.403, 1.881, 10.368], [3.298, 4.957, 0.225], [1.728, 10.347, 4.12], [5.398, 7.534, 7.133], [4.187, 2.59, 9.049], [8.13, 1.549, 4.384], [4.498, 3.869, 3.467], [2.199, 0.711, 7.351], [6.262, 2.803, 1.33], [0.714, 10.188, 1.119], [8.675, 8.527, 0.612], [7.154, 2.691, 9.165], [5.093, 7.916, 0.097], [4.914, 0.651, 4.109], [10.441, 0.75, 5.932], [5.58, 0.118, 1.51], [6.891, 9.271, 5.65], [7.839, 0.417, 7.325], [8.0, 4.137, 3.742], [4.919, 0.067, 6.866], [1.542, 3.611, 7.559], [3.367, 6.519, 2.404], [8.64, 5.818, 10.224], [3.465, 9.427, 1.894], [7.635, 7.8, 8.609], [10.479, 1.901, 2.815], [9.472, 9.686, 3.467], [2.751, 1.759, 2.163], [2.071, 8.458, 6.242], [9.606, 8.542, 6.052], [10.56, 6.477, 7.767]], "Zn": [[0.609, 8.971, 4.973], [6.626, 1.251, 0.033], [5.573, 3.242, 7.956], [5.737, 7.738, 5.14], [10.462, 4.492, 8.249], [1.729, 4.609, 5.82], [4.192, 6.409, 9.925], [8.016, 2.553, 2.539], [9.659, 10.102, 7.298], [1.535, 2.936, 3.107], [2.783, 7.359, 4.081], [7.661, 9.898, 1.768], [4.066, 0.769, 8.493], [5.247, 4.3, 5.196]]}}, "run_times": ["r²SCAN response to a field in our DFT code, 4 runs (98 atoms): 24 to 29 s each on one H100."]}